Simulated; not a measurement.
{"formula": "CaPd2P2", "space_group": "I4/mmm", "property": "core-level binding energy in X-ray photoemission", "of": {"line": "Ca 2p3/2"}, "method": {"name": "HSE06 without the valence electrons' spin–orbit coupling, with a core electron lifted to the Fermi level on one atom in a supercell of 40 atoms, and the valence electrons relaxed (ΔSCF)", "program": "dft", "known_error": "In our tests without moments, this calculation in HSE06 missed 25 measured lines of B to Ti by 0.45 eV on average, mostly on the low side."}, "notes": ["The energies are the calculation's own, with no measured line to set their scale. In the supercell, the DFT code's search for a lower state of the electrons was off. Satellites, vibrations and surfaces are left out."], "caution": "The crystal's structure or ground state is in some doubt; see the notes after the results.", "structure": {"cell": {"a": 4.143, "c": 9.705}, "sites": [["Ca", "2a", 0, 0, 0], ["Pd", "4d", 0, 0.5, 0.25], ["P", "4e", 0, 0, 0.3884]], "relaxed_in": "r²SCAN", "starting_structure": "a calculated one from the Materials Project"}, "values": {"binding_energy_from_the_fermi_level_eV": 344.9, "counted_from": "the Fermi level"}, "ground_state": {"method": "r²SCAN", "program": "dft", "energy_above_hull_meV_per_atom": 0, "magnetic_order": "none"}, "notes_on_the_results": {"notes": ["The same calculation in plain r²SCAN gives 347.48 eV. Part of that difference is the core's own, and alike in all of the element's crystals.", "The remaining notes are on the crystal's structure and ground state.", "Learned potentials relaxed some other structures of this formula and put them higher, and DFT didn't calculate them, so one may still be lower."]}, "run_times": {"this_property": ["HSE06 single point (5 atoms, 256 k-points): 20 s on 16 vCPUs (AMD EPYC).", "HSE06 ΔSCF core-level binding energy from a ground state and a spin-polarised core-hole run (40 atoms, 32 k-points): 8.4 min on 32 vCPUs (AMD EPYC).", "r²SCAN single point (5 atoms, 256 k-points): 4 s on 4 vCPUs (Intel Xeon).", "r²SCAN ΔSCF core-level binding energy from a ground state and a spin-polarised core-hole run (40 atoms, 32 k-points): 88 s on 16 vCPUs (Intel Xeon).", "Together these used 5.0 vCPU-hours."]}}